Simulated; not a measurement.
{"formula": "Lu2Ti2O7", "space_group": "P2_1", "property": "dielectric response", "method": {"name": "r²SCAN perturbation theory, at 0 K", "program": "dft"}, "notes": ["The indices and the reflectance, at normal incidence, hold well below the gap and above the vibrations, and the polarisability is by Clausius and Mossotti's relation. A single permittivity is a mean over directions, and the single index and the reflectance follow from the mean electronic permittivity. The principal indices are listed lowest first, and the birefringence is their spread.", "Tensors have x along a and y in the plane of a and b, and a Born tensor is that of the atom at its site's listed position, with a row for each direction of the field. An element's sites are numbered in the structure's order.", "The listed frequencies are harmonic, at Γ and transverse, with each degenerate set given once. Stability away from Γ wasn't calculated.", "The static permittivity is for a cell that keeps its shape, so it leaves out any part from a piezoelectric strain.", "The remaining notes are on the crystal's structure and ground state.", "In a wide-gap oxide of Ti, V, Nb, Ta, Mo or W, the gap in r²SCAN is typically 0 to 15% below the measured edge of absorption, by our tests."], "caution": "Some of these results are doubtful; see the notes after them.", "values": {"static_permittivity": 28.6, "electronic_permittivity": 5.05, "ionic_permittivity": 23.5, "refractive_index": 2.25, "principal_refractive_indices": [2.193, 2.273, 2.276], "birefringence": 0.083, "reflectance_below_the_gap": 0.148, "electronic_polarisability_Å3_per_formula_unit": 17.1, "static_permittivity_tensor": [[32.6, 0, 0.7], [0, 30.0, 0], [0.7, 0, 23.0]], "electronic_permittivity_tensor": [[5.17, 0, 0], [0, 5.18, 0], [0, 0, 4.81]], "born_charges_e": [{"site": "Lu1", "mean": 3.93, "tensor": [[3.56, 0.06, 0.14], [0.11, 4.3, -0.19], [0.07, -0.34, 3.94]]}, {"site": "Lu2", "mean": 3.71, "tensor": [[3.77, -0.03, -0.02], [-0.05, 3.68, 0.39], [0.01, -0.12, 3.68]]}, {"site": "Lu3", "mean": 3.56, "tensor": [[3.55, -0.01, 0.02], [-0.05, 4.21, -0.25], [-0.05, -0.32, 2.93]]}, {"site": "Lu4", "mean": 4.09, "tensor": [[3.98, 0.03, -0.15], [0.2, 4.11, -0.28], [0, 0.57, 4.19]]}, {"site": "Ti1", "mean": 5.49, "tensor": [[5.98, 0.34, 0.12], [-0.53, 5.81, -0.28], [0.23, 0.35, 4.67]]}, {"site": "Ti2", "mean": 5.61, "tensor": [[5.95, -1.17, -0.1], [0.1, 5.13, 0.59], [-0.35, -0.32, 5.73]]}, {"site": "Ti3", "mean": 5.39, "tensor": [[5.75, -1.14, 0.15], [0.11, 5.52, -0.64], [0.33, 0.05, 4.91]]}, {"site": "Ti4", "mean": 5.27, "tensor": [[5.86, 0.27, -0.14], [-0.47, 5.66, 0.14], [-0.26, -0.3, 4.3]]}, {"site": "O1", "mean": -2.81, "tensor": [[-2.08, 0.26, -0.23], [0.11, -3.36, -1.11], [-0.25, -1.04, -3.0]]}, {"site": "O2", "mean": -2.62, "tensor": [[-2.22, 0.01, 0.02], [0.03, -2.84, -0.72], [0.06, -0.73, -2.8]]}, {"site": "O3", "mean": -2.5, "tensor": [[-1.9, -0.24, 0.19], [-0.25, -2.99, 0.76], [0.23, 0.64, -2.63]]}, {"site": "O4", "mean": -2.55, "tensor": [[-1.73, 0.34, -0.4], [0.28, -2.84, 1.17], [-0.33, 1.25, -3.09]]}, {"site": "O5", "mean": -2.59, "tensor": [[-2.09, -0.32, -0.07], [-0.36, -2.78, -0.64], [0.07, -0.32, -2.91]]}, {"site": "O6", "mean": -2.81, "tensor": [[-4.92, -0.01, 0.11], [0.11, -1.88, 0.55], [0.09, 0.41, -1.63]]}, {"site": "O7", "mean": -2.85, "tensor": [[-5.24, 0.03, 0.08], [0.01, -2.14, 0.18], [0.02, 0.34, -1.18]]}, {"site": "O8", "mean": -2.7, "tensor": [[-3.72, -0.03, -0.02], [-0.01, -2.49, -0.22], [0.02, -0.3, -1.89]]}, {"site": "O9", "mean": -2.77, "tensor": [[-4.24, 0.07, -0.1], [0.1, -2.06, 0.35], [-0.03, 0.43, -2.02]]}, {"site": "O10", "mean": -2.43, "tensor": [[-2.13, -0.28, -0.31], [-0.33, -3.56, -0.99], [-0.41, -0.95, -1.61]]}, {"site": "O11", "mean": -2.62, "tensor": [[-2.01, -0.16, 0.12], [-0.15, -2.55, 0.72], [-0.07, 0.36, -3.32]]}, {"site": "O12", "mean": -2.71, "tensor": [[-2.13, 0.29, 0.19], [0.11, -3.34, 0.78], [0.25, 0.82, -2.64]]}, {"site": "O13", "mean": -2.56, "tensor": [[-2.24, 0, -0.06], [-0.01, -2.78, -0.62], [-0.05, -0.58, -2.66]]}, {"site": "O14", "mean": -2.52, "tensor": [[-1.74, -0.37, 0.46], [-0.3, -2.82, 1.01], [0.42, 1.03, -2.98]]}], "infrared_active_frequencies_cm-1": [63, 69, 70, 76, 81, 82, 99, 100, 100, 112, 113, 115, 118, 119, 120, 122, 125, 130, 132, 137, 140, 162, 168, 170, 174, 175, 182, 183, 189, 197, 200, 209, 212, 216, 218, 234, 244, 254, 258, 259, 262, 264, 266, 275, 280, 281, 282, 288, 291, 297, 297, 307, 309, 313, 321, 321, 326, 327, 331, 335, 337, 344, 344, 354, 359, 361, 362, 364, 367, 369, 370, 376, 377, 380, 383, 390, 401, 401, 406, 408, 421, 424, 434, 436, 439, 444, 452, 452, 464, 464, 469, 473, 479, 488, 491, 500, 502, 508, 518, 521, 522, 535, 538, 542, 548, 553, 555, 558, 566, 574, 575, 584, 590, 599, 605, 608, 610, 618, 628, 649, 672, 726, 759, 760, 782, 785, 790, 818, 821], "permittivity_that_each_adds": [0.85, 0.34, 0.15, 0.17, 1.25, 0.12, 0.0, 0.0, 0.02, 0.4, 0.0, 0.07, 0.03, 0.15, 0.24, 0.0, 0.02, 0.03, 0.02, 0.01, 0.01, 0.13, 0.17, 0.0, 0.28, 0.39, 0.43, 1.13, 1.45, 0.27, 0.37, 0.05, 0.11, 0.24, 0.37, 0.4, 0.03, 0.34, 3.18, 0.01, 1.56, 0.01, 0.07, 0.02, 0.17, 0.01, 1.02, 0.04, 0.29, 0.01, 0.25, 0.04, 0.01, 0.21, 0.03, 0.03, 0.07, 0.15, 0.2, 0.67, 0.01, 0.14, 0.0, 0.02, 0.15, 0.02, 0.12, 0.0, 0.28, 0.83, 0.04, 0.06, 0.39, 0.36, 0.04, 0.02, 0.44, 0.05, 0.01, 0.23, 0.09, 0.09, 0.0, 0.28, 0.0, 0.04, 0.05, 0.0, 0.08, 0.03, 0.02, 0.18, 0.06, 0.02, 0.01, 0.08, 0.02, 0.0, 0.13, 0.0, 0.01, 0.0, 0.09, 0.07, 0.13, 0.0, 0.11, 0.18, 0.02, 0.01, 0.03, 0.02, 0.0, 0.0, 0.01, 0.01, 0.03, 0.0, 0.04, 0.02, 0.02, 0.09, 0.02, 0.0, 0.02, 0.0, 0.0, 0.02, 0.04], "other_optical_frequencies_cm-1": [], "highest_polar_longitudinal_frequency_cm-1": 854}, "structure": {"cell": {"a": 7.392, "b": 5.227, "c": 13.035, "beta": 98.32}, "sites": [["Lu", "2a", 0.14, 0, 0.0604], ["Lu", "2a", 0.2359, 0.582, 0.4285], ["Lu", "2a", 0.2862, 0.1123, 0.636], ["Lu", "2a", 0.3568, 0.5786, 0.8876], ["Ti", "2a", 0.0293, 0.5888, 0.6227], ["Ti", "2a", 0.0708, 0.0749, 0.821], ["Ti", "2a", 0.4087, 0.5637, 0.1715], ["Ti", "2a", 0.4681, 0.0887, 0.3721], ["O", "2a", 0.0032, 0.9277, 0.6781], ["O", "2a", 0.0645, 0.3115, 0.5257], ["O", "2a", 0.0718, 0.7919, 0.9088], ["O", "2a", 0.1311, 0.4041, 0.7338], ["O", "2a", 0.1455, 0.2918, 0.932], ["O", "2a", 0.171, 0.6936, 0.1805], ["O", "2a", 0.221, 0.9949, 0.3815], ["O", "2a", 0.2725, 0.7125, 0.5907], ["O", "2a", 0.3263, 0.9697, 0.8038], ["O", "2a", 0.3618, 0.2553, 0.1189], ["O", "2a", 0.4153, 0.7675, 0.0505], ["O", "2a", 0.4177, 0.4299, 0.3234], ["O", "2a", 0.4501, 0.3154, 0.5282], ["O", "2a", 0.4834, 0.4018, 0.7377]], "relaxed_in": "r²SCAN", "starting_structure": "a guess, made by putting other elements into another crystal's structure, and relaxing or resizing it with learned potentials"}, "ground_state": {"method": "r²SCAN", "program": "dft", "energy_above_hull_meV_per_atom": 0, "magnetic_order": "none"}, "notes_on_the_results": {"notes": ["The k-mesh may be coarse for the vibrations. It wasn't refined further, since a small error in their forces would change the static permittivity by under 4%.", "Of the 23.5 that the ions add to the mean permittivity, 3.18 comes from the vibration at 258 cm⁻¹ (kinetic energy 66% O and 30% Ti). The lowest vibration that adds 0.1 or more is at 63 cm⁻¹ (82% Lu), and adds 0.85. The polar vibrations' mean frequency, weighted by what each adds and taken over inverse squares, is 158 cm⁻¹.", "The lowest optical vibration's kinetic energy is 82% Lu, and the highest one's 90% O."], "on_the_method": {"known_error": "In our tests against measurements, in r²SCAN, electronic permittivities over 5, in transition metals' compounds, were typically 16% too high (12 crystals), and static ones from 20 to 40 were 16% off (20, mostly measured at room temperature)."}}, "run_times": {"this_property": ["r²SCAN DFPT Γ-point phonons, permittivity and Born charges with their ground state (44 atoms, 18 k-points, further k-points of its own for the field's response): 3.2 min on 16 vCPUs (AMD EPYC)."]}}